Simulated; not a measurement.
{"formula": "InSb2Se4Br", "space_group": "C2/m", "property": "relaxed structure and ground state", "method": {"name": "MS2", "program": "VASP 6.6.1", "in_general": "The crystal is relaxed with density functional theory in VASP, a plane-wave PAW code, using MS2, a meta-GGA functional, with spin. DFT starts from a learned potential's guess (PET-MAD or PET-OMat) where that lies near the starting structure, and from the starting structure too where the guess goes far. A few collinear magnetic orders are tried wherever a moment survives, and the relaxation keeps the starting symmetry unless such an order lowers it. All this is at 0 K, for perfectly ordered crystals, without zero-point energy, spin–orbit coupling, a Hubbard U or long-range dispersion forces. VASP gives the energies, forces and stresses, and our own optimiser moves the atoms and the cell, with the stress corrected for the finite cutoff. In our tests, runs on one structure settled in states up to 0.17 eV per atom apart, and volumes were up to 8% too small."}, "values": {"volume_Å3_per_atom": 27.97, "density_g_per_cm3": 5.6, "formation_energy_eV_per_atom": -0.415, "band_gap_eV": 1.24, "least_direct_gap_eV": 1.35, "magnetic_order": "none"}, "structure": {"cell": {"a": 21.16, "b": 4.01, "c": 12.164, "beta": 119.86}, "sites": [["In", "4i", 0.1636, 0, 0.4362], ["Sb", "4i", 0.2063, 0, 0.0966], ["Sb", "4i", 0.4521, 0, 0.2228], ["Se", "4i", 0.0363, 0, 0.2135], ["Se", "4i", 0.1783, 0, 0.8608], ["Se", "4i", 0.2876, 0, 0.656], ["Se", "4i", 0.3987, 0, 0.9761], ["Br", "4i", 0.3945, 0, 0.4715]], "relaxed_in": "MS2", "starting_structure": "a measured one from the Crystallography Open Database", "before_relaxation": {"space_group": "C2/m", "cell": {"a": 20.772, "b": 4.002, "c": 11.939, "beta": 118.14}, "sites": [["In", "4i", 0.1627, 0, 0.44], ["Sb", "4i", 0.2023, 0, 0.092], ["Sb", "4i", 0.4529, 0, 0.2226], ["Se", "4i", 0.0384, 0, 0.2147], ["Se", "4i", 0.1798, 0, 0.859], ["Se", "4i", 0.2879, 0, 0.6554], ["Se", "4i", 0.4028, 0, 0.9772], ["Br", "4i", 0.3956, 0, 0.4654]]}}, "measured": ["Measured at an unlisted temperature: a = 20.772 Å, b = 4.002 Å, c = 11.939 Å and β = 118.14° (Wang and Hwu, Chemistry of Materials, 2007; COD 4001461). The relaxed volume is 2.3% larger. In the measured cell, the relaxed fractional coordinates put every atom within 0.09 Å of its measured place."], "notes_on_the_results": {"notes": ["Relaxed InSb₂Se₄Br: space group C2/m, 16 atoms in the primitive cell, 27.97 Å³ per atom, 5.60 g/cm³", "Neighbours: In has 4 Se (1 at 2.66, 1 at 2.71 and 2 at 2.74 Å) and 2 Br at 2.86 Å [InSe₄Br₂ octahedron]. Sb1 has 5 Se (1 at 2.62, 2 at 2.79 and 2 at 3.00 Å) [2 more Se at 3.56 Å]. Sb2 has 5 Se (1 at 2.63, 2 at 2.72 and 2 at 3.14 Å). Se1 has 1 In at 2.71 Å and 2 Sb at 2.72 Å. Se2 has 5 Sb (1 at 2.62, 2 at 3.00 and 2 at 3.14 Å). Se3 has 3 In (1 at 2.66 and 2 at 2.74 Å). Se4 has 3 Sb (1 at 2.63 and 2 at 2.79 Å). Br has 2 In at 2.86 Å (89° apart). The shortest Sb–Br distance is 3.51 Å and In–In 3.76 Å.", "The strongest bonds, judged by their lengths, form layers, and the shortest contact between those is Se–Se at 3.40 Å.", "Formation energy: −0.415 eV per atom, from tetragonal In (space group I4/mmm), rhombohedral Sb (space group R-3m), trigonal Se (space group P3_121) and solid Br₂ (space group Cmce).", "Magnetism: no moments survive from a start with parallel spins.", "Band gap (MS2): 1.24 eV, indirect, from a point near k = (0.5, 0, 0) to a point near k = (0.67, 0, −0.5). At their nearest, the two edges' k-points lie 0.27 Å⁻¹ apart. The least direct gap is 1.35 eV, at a point near k = (0.5, 0, 0). Here k is in the reciprocal axes of the conventional cell."]}, "run_times": {"this_calculation": ["VASP, MS2 single point (16 atoms, 15 k-points, spin-polarised, light settings): 8.1 min on 4 vCPUs (Intel Xeon).", "The learned potential PET-OMat, finite-difference Hessian to precondition DFT's relaxation, 2 runs (16 atoms): 11 to 14 s each on 4 vCPUs (AMD EPYC).", "VASP, MS2 relaxation, 2 runs (16 atoms): 9.4 min (15 k-points, 5 steps) and 10 min (48 k-points, 3 steps) on 16 vCPUs (AMD EPYC).", "VASP, MS2 single point with band energies (16 atoms, 24 k-points, bands at 117 k-points): 20 min on 16 vCPUs (AMD EPYC).", "Together these used 11 vCPU-hours."]}}